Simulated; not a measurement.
{"property": "adsorption energy", "adsorbate": "AlCl3", "adsorbate_name": "aluminium trichloride", "adsorbate_formula": "AlCl3", "surface": "bare Pd(111)", "series": ["Adsorption of the methylaluminium chlorides on bare Pd(111), changing the number of Cl", "Adsorption of compounds of Al on bare Pd(111), changing the ligands", "Adsorption of AlCl3 on the close-packed faces of bare metals, changing the metal"], "definition": "The energy of the slab with one adsorbate, less those of the relaxed clean slab and the free adsorbate, so that a negative one means binding. It has no zero-point, thermal or spin–orbit term.", "method": "Plane-wave PAW DFT, with a dipole correction and Gaussian smearing of 0.2 eV, extrapolated to none. r²SCAN+rVV10 relaxed the slabs at a cutoff of 570 eV with a shifted 2×2 mesh, and their energies are single points with a shifted 3×3 mesh. rev-vdW-DF2 and vdW-DF2 each relaxed the lowest structure and its references again, with no search of its own (so a looser form may be lower in it) and with the slab scaled to its own lattice, at 510 eV (570 for vdW-DF2). The free adsorbate is in a box, at Γ with 0.01 eV of smearing. The DFT code's cutoffs are the middle of a smooth edge, and its single points have its search for lower electronic states. The slab's runs have no spin, though r²SCAN+rVV10 would lower the clean one's free energy at this smearing by 0.43 eV by making it magnetic, which is probably an artefact.", "slab": "The slab was cut from the bulk crystal, with 4 atomic layers. The lowest 2 are held at the bulk's places. Its cell has 64 Pd, and one adsorbate on one side, which is 0.95 per nm².", "search": "The learned potential PET-MAD with D3 and another learned potential proposed poses from 208 starts and 48 further moves. DFT took a few steps in 10 trials, and went on to relax 4. The search was for the whole molecule, and didn't look for its reactions, whose products may lie much lower. Starts were put in contact, so a barrier may lie between the gas and a structure here.", "known_errors": "Against 16 measured energies of NH₃ and small organic molecules on Cu, Ag, Au and Pt, r²SCAN+rVV10 failed our check. It missed them by 0.22 eV on average (31% of their mean), always binding too strongly, and changes between like cases by 0.22 eV (42%). The other methods' errors in the energies were 11% in rev-vdW-DF2, 34% in vdW-DF2 and 55% in RPBE (4 cases). None of those adsorbates had Al or Cl. Against the RPA on its own structures, on Cu, Ru, Mo and TiN, r²SCAN+rVV10 bound molecules more strongly by 0.42 eV on average (44%, in 38 cases), and atoms and radicals by 0.45 eV (12%, in 17). rev-vdW-DF2 did so by 21% and 13%. In 70 random cases, two searches that were at least as thorough as this one differed by over 0.05 eV in five (by up to 1.2 eV, or about 50%), and in a sixth only one of them found a minimum with the molecule whole. So a lower structure is missed in a few per cent or more. In 25 cases, 1.3 to 2 times the area moved the energy by 0.02 eV on average (1%), and 0.19 at most. On ten metallic faces two more held layers moved CO's and O's energies by 0.06 eV on average (2%), and by 0.13 at most.", "notes": ["The energies count from a single molecule, but its vapour can be largely dimers or larger clusters, from which it would bind less strongly."], "adsorption_energy_eV": {"r²SCAN+rVV10": -2.35, "rev-vdW-DF2": -1.96, "vdW-DF2": -1.25}, "agreement": "The 3 functionals agree on the sign. They span 1.10 eV, or 47% of r²SCAN+rVV10's value.", "the_same_from_half_of_Al2Cl6_eV": {"r²SCAN+rVV10": -1.63, "rev-vdW-DF2": -1.33, "vdW-DF2": -0.76}, "log10_of_the_desorption_rate_per_s": {"about": "Only an estimate, which takes the binding energy for the barrier. Its prefactor of 1e16 per second is assumed, and could be off by two or three powers of ten. Each 0.1 eV of error in the energy is about another, and r²SCAN+rVV10 mostly binds too strongly, so the true rate is probably higher, and may lie outside the range. A reaction may come first.", "150 °C": {"r²SCAN+rVV10": -12, "range_over_the_functionals": [-12, 1]}, "300 °C": {"r²SCAN+rVV10": -5, "range_over_the_functionals": [-5, 5]}}, "in_r²SCAN+rVV10": {"geometry": {"about": "A bond here is a distance within 0.4 Å of the sum of two covalent radii, or 0.3 Å with H.", "binding": "Its Al is bonded to 3 Pd of the surface; 3 of its Cl are each bonded to 1 Pd of the surface.", "bonds_to_the_surface": {"adsorbate Al (which had bonds to 3 Cl) to surface Pd": {"ang": [2.53, 2.54, 2.54], "bond_index_ICOBI": [0.27, 0.27, 0.27]}, "adsorbate Cl (which had bonds to 1 Al) to surface Pd": {"ang": [2.62, 2.62, 2.64], "bond_index_ICOBI": [0.13, 0.13, 0.12]}}, "height_of_its_lowest_Al_over_the_outermost_Pd_ang": 1.99, "its_most_changed_bonds_free_and_adsorbed_ang": {"Al–Cl": [[2.066, 2.175], [2.066, 2.175], [2.066, 2.173]]}, "angles_free_and_adsorbed_deg": {"at its bonded Al": [[120.0, 120.0, 120.0], [111.2, 111.3, 111.3]]}, "largest_move_in_the_slab_but_for_H_ang": {"Pd": 0.09}, "shortest_distance_to_its_periodic_images_ang": 7.41}, "parts_of_the_energy_eV": {"straining_the_slab": 0.07, "straining_the_adsorbate": 0.89, "joining_the_two_in_those_shapes": -3.31}, "rVV10's_term_within_the_whole_eV": -0.55, "bader_charges_e": {"net_on_the_adsorbate's_atoms": 0.23, "at_its_closest_bonds_before_and_after": {"adsorbate Al (which had bonds to 3 Cl)": [2.44, 2.38], "adsorbate Cl (which had bonds to 1 Al)": [-0.81, -0.72], "surface Pd": [-0.03, -0.16]}}, "dipole_of_the_free_adsorbate_debye": 0.0, "work_function_clean_and_covered_eV": [5.33, 5.54], "d_band_centre_of_the_clean_site_from_the_fermi_level_eV": {"Pd": -1.82}, "vibrations": {"about": "Harmonic and unscaled. The slab is fixed but for atoms bonded to the adsorbate (unless 6.5 or more times as heavy as their partner), so some modes are partly the slab's. The zero-point change is with all of it fixed. The adsorbed list has only modes with over 12% of their kinetic energy on the adsorbate. Modes against the surface are rough, and those under 100 cm⁻¹ aren't listed.", "free_per_cm": [626, 624, 385, 200, 146, 145], "adsorbed_per_cm": [473, 470, 355, 254, 165, 145, 134, 133, 117, 117], "change_of_zero_point_energy_on_adsorption_eV": 0.0}, "other_relaxed_structures": [{"binding": "Its Al is bonded to 3 Pd of the surface; 2 of its Cl are each bonded to 1 Pd of the surface.", "closest_bonds": ["adsorbate Al (which had bonds to 3 Cl) to surface Pd, 2.51 Å", "adsorbate Al (which had bonds to 3 Cl) to surface Pd, 2.57 Å"], "energy_from_the_same_zero_eV": -2.28}], "structure": {"about": "In Å, from the slab's nearest atom, with z along the outward normal.", "cell_ang": [[11.004, 0.0, 0.0], [-5.502, 9.529, 0.0], [0.0, 0.0, 28.0]], "adsorbate": ["Al -1.42 0.82 1.93", "Cl -1.43 2.89 2.58", "Cl -3.21 -0.22 2.58", "Cl 0.38 -0.21 2.60"], "nearest_atoms_of_the_slab": ["Pd 0.00 0.00 0.00", "Pd -2.84 0.00 0.00", "Pd -1.43 2.46 0.00", "Pd -4.18 -2.38 -0.08", "Pd -2.81 4.81 -0.08", "Pd -0.04 4.81 -0.08", "Pd -5.57 0.03 -0.08", "Pd 2.72 0.03 -0.07", "Pd 1.34 -2.37 -0.07", "Pd -1.42 -2.38 -0.08", "Pd 1.35 2.42 -0.08", "Pd -4.20 2.42 -0.08"]}}, "as_the_other_functionals_relaxed_it": {"rev-vdW-DF2": {"lattice_longer_by_percent": 0.6, "bond_from_its_Al_to_Pd_ang": 2.55}, "vdW-DF2": {"lattice_longer_by_percent": 5.1, "binding": "Its Al is bonded to 1 Pd of the surface; 2 of its Cl are each bonded to 1 Pd of the surface.", "bond_from_its_Al_to_Pd_ang": 2.47}}, "orbital_levels_from_the_vacuum_eV": {"about": "An empty level within 1.2 eV of the vacuum is left out.", "r²SCAN+rVV10": {"free_adsorbate": {"highest_filled": -8.32, "lowest_empty": -1.8}}}, "runs_below": "They are those on the slab with its adsorbate, and any that ran out of memory. The references' had like inputs, and are left out with their warnings. The first steps were stopped after six on purpose, which the DFT code can call a failure.", "run_times": ["relaxations with a learned potential, and not DFT (68 atoms): 19 s on one shared H100.", "search for poses with the learned potential PET-MAD-S 1.6.0 and D3 (68 atoms): 1,427 s on 16 vCPUs (AMD EPYC).", "r²SCAN+rVV10 first steps from several poses in the DFT code, 3 runs (68 atoms): 781 to 1,502 s each on 8 vCPUs (AMD EPYC, Intel Xeon).", "r²SCAN+rVV10 relaxation, 2 runs (68 atoms): 274 to 289 s each on 8 vCPUs (AMD EPYC).", "r²SCAN+rVV10 forces at displaced structures, for vibrations, in the DFT code (68 atoms): 3,255 s on 8 vCPUs (AMD EPYC).", "r²SCAN+rVV10 single point, 3 runs (68 atoms): 350 to 805 s each on 8 vCPUs (AMD EPYC).", "rev-vdW-DF2 relaxation (68 atoms): 72 s on 8 vCPUs (AMD EPYC).", "rev-vdW-DF2 single point (68 atoms): 149 s on 8 vCPUs (AMD EPYC).", "vdW-DF2 relaxation (68 atoms): 566 s on 8 vCPUs (AMD EPYC).", "vdW-DF2 single point (68 atoms): 63 s on 16 vCPUs (AMD EPYC)."]}